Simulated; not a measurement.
{"formula": "Ti2FeRh5", "space_group": "Pbam", "property": "electric field gradients and quadrupole couplings", "method": {"name": "r²SCAN", "program": "dft", "known_error": "In our tests on 74 crystals, none a known magnet or with a U, 83 quadrupole couplings lay typically 10% from the measured ones, but small ones can be far off, and in four salts with nearly degenerate d orbitals Fe's Mössbauer splittings were mostly 1.6 to 3 times too large."}, "notes": ["The gradients are for atoms at rest. Vzz is the tensor's principal value of largest size. A coupling is the size of eQVzz/h, for the isotope's tabulated quadrupole moment Q (Stone, IAEA, INDC(NDS)-0833, 2021). A site's number counts its element's sites in the structure's order.", "The remaining notes are on the crystal's structure and ground state.", "r²SCAN puts the magnetic metals Cr, Fe and Co too low in energy beside many of their compounds, so one that has been made can seem unstable, most of all where that element is among its competing phases.", "r²SCAN can give a metal moments that are too large, or that the real one lacks, and can choose the wrong order."], "caution": "Some of these results are doubtful; see the notes after them.", "values": {"sites": {"Ti": {"Vzz_1e21_V_per_m2": -0.66, "asymmetry": 0.02, "isotope": "49Ti", "quadrupole_coupling_size_MHz": 3.95, "highest_NQR_line_MHz": 0.846}, "Fe": {"Vzz_1e21_V_per_m2": 1.92, "asymmetry": 0.14}, "Rh1": {"Vzz_1e21_V_per_m2": -5.71, "asymmetry": 0.21}, "Rh2": {"Vzz_1e21_V_per_m2": -5.1, "asymmetry": 0.07}, "Rh3": {"Vzz_1e21_V_per_m2": -5.65, "asymmetry": 0.49}}}, "structure": {"cell": {"a": 5.341, "b": 10.526, "c": 3.961}, "sites": [["Ti", "4g", 0.1849, 0.3609, 0], ["Fe", "2b", 0, 0, 0.5], ["Rh", "2d", 0, 0.5, 0.5], ["Rh", "4g", 0.1983, 0.111, 0], ["Rh", "4h", 0.0651, 0.7571, 0.5]], "relaxed_in": "r²SCAN", "starting_structure": "a calculated one from the Alexandria database"}, "ground_state": {"method": "r²SCAN", "program": "dft", "energy_above_hull_meV_per_atom": 5, "magnetic_order": "antiferromagnetic"}, "notes_on_the_results": {"notes": ["At Ti, a coarser mesh of k-points changes the gradient by 8%.", "Among the atoms of Ti, Vzz lies along 4 different directions.", "At Fe, Rh1, Rh2 and Rh3, a coarser mesh of k-points may change the gradient by up to a quarter, or by 0.04 × 10²¹ V/m² where it is small.", "The gradients are those of the magnetic state, whose order, uneven filling of the orbitals or slight distortion can give a site a gradient or an asymmetry that the structure's symmetry forbids. Where it makes a site's atoms differ, the largest is given. Vzz runs from −0.66 to −0.63 at Ti, from −5.10 to −4.74 at Rh2 and from −5.65 to −5.39 at Rh3. An NQR line leaves out the hyperfine field of that order, which would split it."]}, "run_times": {"this_property": ["r²SCAN single point with electric field gradients, 2 runs (32 atoms, spin-polarised): 4.5 min (126 k-points) and 7.9 min (224 k-points) on 16 vCPUs (Intel Xeon)."]}}